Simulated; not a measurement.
{"formula": "FeSnF6", "space_group": "P-1", "property": "dielectric response", "method": {"name": "r²SCAN+U (U = 2.5 eV on Fe) finite displacements for the vibrations and the Born charges, by forces and Berry phases, and HSE06 perturbation theory for the electronic permittivity, at 0 K, in its magnetic order", "program": "dft", "known_error": "In our tests of this method on magnetic insulators in which HSE06 gave a value, most of them with a U, the electronic permittivity was typically 5% from the measured one (12 crystals, whose mean errors reached 10%), and the static one typically 7% (15, many measured at room temperature, whose mean errors reached 21%)."}, "notes": ["Perturbation theory here doesn't take r²SCAN with spin, so the electronic permittivity is HSE06's, on the same structure.", "The indices and the reflectance, at normal incidence, hold well below the gap and above the vibrations, and the polarisability is by Clausius and Mossotti's relation. A single permittivity is a mean over directions, and the single index and the reflectance follow from the mean electronic permittivity. The principal indices are listed lowest first, and the birefringence is their spread.", "Tensors have x along a and y in the plane of a and b, and a Born tensor is that of the atom at its site's listed position, with a row for each direction of the field. An element's sites are numbered in the structure's order.", "The listed frequencies are harmonic, at Γ and transverse, with each degenerate set given once. Stability away from Γ wasn't calculated.", "The values leave out spin–orbit coupling.", "The remaining notes are on the crystal's structure and ground state.", "In our tests on five chlorides and bromides, the gap in r²SCAN with a U was up to 1.5 eV too narrow. We have tested no fluoride, whose gap may be several eV too narrow.", "r²SCAN+U can choose the wrong magnetic order, or give one to a crystal that really has none.", "With a U, an order of the d orbitals can distort a crystal far more than it really does."], "structure": {"cell": {"a": 5.111, "b": 5.171, "c": 5.579, "alpha": 63.43, "beta": 63.11, "gamma": 60.94}, "sites": [["Fe", "1a", 0, 0, 0], ["Sn", "1h", 0.5, 0.5, 0.5], ["F", "2i", 0.1246, 0.3868, 0.7454], ["F", "2i", 0.2512, 0.8671, 0.2605], ["F", "2i", 0.3928, 0.7468, 0.7382]], "relaxed_in": "r²SCAN+U (U = 2.5 eV on Fe)", "starting_structure": "a calculated one from the Materials Project"}, "values": {"static_permittivity": 5.4, "electronic_permittivity": 2.19, "ionic_permittivity": 3.21, "refractive_index": 1.48, "principal_refractive_indices": [1.474, 1.476, 1.488], "birefringence": 0.014, "reflectance_below_the_gap": 0.037, "electronic_polarisability_Å3_per_formula_unit": 7.45, "static_permittivity_tensor": [[5.6, -0.06, 0.18], [-0.06, 5.07, -0.19], [0.18, -0.19, 5.53]], "electronic_permittivity_tensor": [[2.18, 0, 0], [0, 2.18, 0.01], [0, 0.01, 2.21]], "born_charges_e": [{"site": "Fe", "mean": 2.38, "tensor": [[2.37, 0.22, 0.08], [-0.25, 2.25, -0.07], [0.06, -0.08, 2.51]]}, {"site": "Sn", "mean": 3.83, "tensor": [[3.84, -0.27, 0.01], [0.24, 3.8, -0.02], [0.01, -0.03, 3.86]]}, {"site": "F1", "mean": -1.03, "tensor": [[-1.21, -0.24, 0.45], [-0.24, -0.84, 0.23], [0.43, 0.24, -1.05]]}, {"site": "F2", "mean": -1.06, "tensor": [[-1.17, 0.28, -0.46], [0.28, -0.92, 0.3], [-0.44, 0.28, -1.08]]}, {"site": "F3", "mean": -1.02, "tensor": [[-0.72, -0.02, -0.03], [-0.03, -1.27, -0.48], [-0.02, -0.47, -1.06]]}], "infrared_active_frequencies_cm-1": [141, 144, 178, 183, 190, 202, 301, 304, 316, 546, 554, 560], "permittivity_that_each_adds": [0.43, 0.31, 0.3, 0.27, 0.3, 0.52, 0.23, 0.23, 0.07, 0.2, 0.19, 0.17], "other_optical_frequencies_cm-1": [84, 114, 202, 253, 256, 271, 368, 468, 604], "highest_polar_longitudinal_frequency_cm-1": 640}, "ground_state": {"method": "r²SCAN+U", "program": "dft", "energy_above_hull_meV_per_atom": 0, "magnetic_order": "antiferromagnetic"}, "notes_on_the_results": {"notes": ["Of the 3.21 that the ions add to the mean permittivity, 0.52 comes from the vibration at 202 cm⁻¹ (kinetic energy 73% F and 24% Sn), 0.43 from that at 141 cm⁻¹ (86% F and 13% Fe) and 0.31 from that at 144 cm⁻¹ (90% F). The polar vibrations' mean frequency, weighted by what each adds and taken over inverse squares, is 197 cm⁻¹.", "The lowest optical vibration's kinetic energy is 100% F, and the highest one's 100% F.", "The structure's symmetry forbids piezoelectricity.", "For comparison, the crystal was relaxed again and calculated wholly in PBEsol, with a U of 3.5 eV on Fe. Its volume there is 3.7% larger. That gives a mean electronic permittivity of 2.41 and a static one of 5.81, with the lowest vibration at 67 cm⁻¹. That relaxation, and any run in PBEsol with phonons or Berry phases, count in this record's times, but not in its values.", "The remaining notes are on the crystal's structure and ground state.", "The crystal's relaxation began in space group R-3 with 8 atoms in the primitive cell, and didn't keep that symmetry."]}, "run_times": {"this_property": ["r²SCAN+U finite-difference Γ-point phonons with their ground state (16 atoms, 72 k-points, spin-polarised): 41 min on 16 vCPUs (AMD EPYC).", "r²SCAN+U single point with Berry-phase polarisation, 25 runs (16 atoms, 120 k-points, spin-polarised): 70 s to 5.0 min each on 16 vCPUs, summing to 60 min.", "HSE06 single point (16 atoms, 24 k-points, spin-polarised): 9.2 min on 16 vCPUs (AMD EPYC).", "HSE06 DFPT permittivity and Born charges with their ground state (16 atoms, 24 k-points, spin-polarised): 23 min on 32 vCPUs (Intel Xeon).", "PBEsol+U single point, 4 runs (16 atoms, spin-polarised): from 7 s (24 k-points, light settings) to 20 s (48 k-points) on 4 vCPUs (AMD EPYC), summing to 51 s.", "PBEsol+U single point (16 atoms, 168 k-points, spin-polarised): 32 s on 16 vCPUs (Intel Xeon).", "PBEsol+U search for the lowest filling of the orbitals, 2 runs (16 atoms, 12 k-points, spin-polarised, light settings): 8 to 20 s each on 4 vCPUs (AMD EPYC).", "PBEsol+U relaxation (16 atoms, 48 k-points, spin-polarised, 9 steps): 17 s on 16 vCPUs (AMD EPYC).", "PBEsol+U single point with band energies, 2 runs (16 atoms, 168 k-points, spin-polarised): 15 s (bands at 15 k-points) and 20 s (bands at 154 k-points) on 16 vCPUs (AMD EPYC).", "PBEsol+U DFPT Γ-point phonons, permittivity and Born charges with their ground state (16 atoms, 72 k-points, 288-point k-mesh for the field's response in a reduced basis, spin-polarised): 55 min on 16 vCPUs (AMD EPYC).", "Together these used 57 vCPU-hours."]}}